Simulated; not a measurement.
{"formula": "Sc3TaFe8", "space_group": "R3m", "property": "plasma frequency and Fermi velocity", "method": {"name": "r²SCAN", "program": "The DFT code and BoltzTraP2 26.3.1", "known_error": "In our tests on 28 metals, its plasma frequencies missed the measured ones by 13% in the median and were mostly too high, most of all in the magnets Fe and FeSn, at 1.7 and 2.6 times the measured."}, "notes": ["BoltzTraP2 interpolated the bands from 826 irreducible k-points. The sums over the Fermi surface are at 300 K, without spin–orbit coupling. The plasma frequency is Drude's, unscreened. All electrons are taken to have one mean free path λ, which isn't calculated. Correlations that make electrons heavier are left out.", "These are the figures of the magnetic order that is given, and can change much with that order.", "The remaining notes are on the crystal's structure and ground state.", "The magnetic orders were compared without spin–orbit coupling, which is strong on Ta, and can change which is lowest.", "r²SCAN can give a metal moments that are too large, or that the real one lacks, and can choose the wrong order."], "values": {"plasma_frequency_eV": 2.57, "rms_fermi_velocity_1e5_m_per_s": 3.11, "resistivity_times_mean_free_path_1e-16_ohm_m2": 25.9, "lowest_plasma_frequency_eV": 2.46, "highest_plasma_frequency_eV": 2.62, "resistivity_times_mean_free_path_along_best_axis_1e-16_ohm_m2": 25.1, "resistivity_times_mean_free_path_along_worst_axis_1e-16_ohm_m2": 27.5, "spin_polarisation_of_current_percent": 23}, "structure": {"cell": {"a": 4.941, "c": 24.217}, "sites": [["Sc", "3a", 0, 0, 0], ["Sc", "3a", 0, 0, 0.125], ["Sc", "3a", 0, 0, 0.4997], ["Ta", "3a", 0, 0, 0.6246], ["Fe", "3a", 0, 0, 0.3122], ["Fe", "3a", 0, 0, 0.8123], ["Fe", "9b", 0.1658, 0.8342, 0.897], ["Fe", "9b", 0.1674, 0.8326, 0.3942]], "relaxed_in": "r²SCAN", "starting_structure": "a calculated one from the Alexandria database"}, "ground_state": {"method": "r²SCAN", "program": "dft", "energy_above_hull_meV_per_atom": 0, "magnetic_order": "ferrimagnetic"}, "notes_on_the_results": {"notes": ["The plasma frequency is 2.62 eV in the ab plane and 2.46 along c, with a root mean square of 2.57.", "The resistivity times λ is 25.1 × 10⁻¹⁶ Ω m² in the ab plane and 27.5 along c, with a harmonic mean of 25.9.", "The mean plasma frequency is 2.01 eV for the majority spin and 1.59 eV for the minority spin, which add in squares. In these sums the two spins have 0.17 and 0.20 states per eV and atom, with root-mean-square velocities of 3.56 and 2.65 × 10⁵ m/s. With one relaxation time, the current's spin polarisation is 23%, in favour of the majority spin."]}, "run_times": {"this_property": ["r²SCAN single point with band energies, 8 runs (12 atoms, 500 k-points, spin-polarised): from 35 s (bands at 58 k-points) to 3.5 min (bands at 413 k-points) on 16 vCPUs, summing to 15 min.", "BoltzTraP2, band interpolation and Boltzmann transport, 4 runs (12 atoms, 16 bands): from 5 s (396 irreducible k-points) to 10 s (826 irreducible k-points) on 4 vCPUs (AMD EPYC), summing to 27 s.", "Together these used 4.0 vCPU-hours."]}}